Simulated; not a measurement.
{"formula": "ErNiGe3", "space_group": "Cmmm", "property": "electric field gradients and quadrupole couplings", "method": {"name": "r²SCAN", "program": "our DFT code", "known_error": "In our tests on 74 crystals, 83 quadrupole couplings of various elements lay typically 10% from the measured ones, and within 25% four times in five, though small ones can be far off."}, "notes": ["The gradients are for atoms at rest. Vzz is the tensor's principal value of largest size. A coupling is the size of eQVzz/h, for the isotope's tabulated quadrupole moment Q (Stone, IAEA, INDC(NDS)-0833, 2021). A site's number counts its element's sites in the structure's order.", "The gradient at Ni is less sure than the known error says. In our repeats of gradients over 0.3 × 10²¹ V/m² that passed our other checks, our DFT code's and VASP's sizes differed by over a quarter at 17 of 48 sites of Ni and 12 of 44 of Ir, against 4% of all others.", "In our tests on five metals of lanthanides with 4f in the core, each relaxed in both codes, our DFT code's and VASP's gradients at atoms other than the lanthanide and Pt differed by up to a quarter, and small ones and their asymmetries by more.", "Any hyperfine field from the 4f moments of Er is left out.", "The remaining notes are on the crystal's structure and ground state.", "Er is calculated as trivalent, with its 4f electrons held in the core, so their moment and levels are left out. Its PAW file is pslibrary's, regenerated with an added f projector that was set by agreement with VASP."], "caution": "Some of these results are doubtful; see the notes after them.", "values": {"sites": {"Er": {"Vzz_1e21_V_per_m2": null}, "Ni": {"Vzz_1e21_V_per_m2": -3.28, "asymmetry": 0.14, "isotope": "61Ni", "quadrupole_coupling_size_MHz": 12.9, "highest_NQR_line_MHz": 6.45}, "Ge1": {"Vzz_1e21_V_per_m2": 10.6, "asymmetry": 0.29, "Vzz_axis": "along a", "isotope": "73Ge", "quadrupole_coupling_size_MHz": 50.2, "highest_NQR_line_MHz": 8.31}, "Ge2": {"Vzz_1e21_V_per_m2": 11.0, "asymmetry": 0.19, "Vzz_axis": "along c", "isotope": "73Ge", "quadrupole_coupling_size_MHz": 52.3, "highest_NQR_line_MHz": 8.69}, "Ge3": {"Vzz_1e21_V_per_m2": 8.46, "asymmetry": 0.24, "Vzz_axis": "along a", "isotope": "73Ge", "quadrupole_coupling_size_MHz": 40.1, "highest_NQR_line_MHz": 6.65}}}, "structure": {"cell": {"a": 4.053, "b": 21.402, "c": 4.043}, "sites": [["Er", "4i", 0, 0.1684, 0], ["Ni", "4j", 0, 0.3892, 0.5], ["Ge", "4i", 0, 0.4426, 0], ["Ge", "4j", 0, 0.0576, 0.5], ["Ge", "4j", 0, 0.2834, 0.5]], "relaxed_in": "r²SCAN", "starting_structure": "a calculated one from the Materials Project"}, "ground_state": {"method": "r²SCAN", "program": "our DFT code", "energy_above_hull_meV_per_atom": 0, "magnetic_order_without_4f_moments": "none"}, "notes_on_the_results": {"notes": ["In 10²¹ V/m², Vzz comes out as +2.85 (asymmetry 0.82) at Er. That isn't given as a value, since the 4f electrons are frozen as a round shell, which leaves out their own gradient.", "By Löwdin's projections, Ge1's p orbital along the axis of Vzz holds 0.85 electrons, and the two across it 0.97 each on average; Ge2's p orbital along the axis of Vzz holds 0.84 electrons, and the two across it 0.98 each on average; Ge3's p orbital along the axis of Vzz holds 0.88 electrons, and the two across it 1.08 each on average. These counts move charge from anions to cations, so they compare only between sites with like neighbours, and to about 0.03 electron. In our tests an imbalance of under 0.2 electron followed the gradient poorly.", "At Ni, a coarser mesh of k-points may change the gradient by up to a quarter, or by 0.04 × 10²¹ V/m² where it is small.", "Where the asymmetry is near 1, Vzz's sign and axis say little."]}, "run_times": {"this_property": ["Our DFT code, r²SCAN single point with electric field gradients, 2 runs (10 atoms): 25 s (1,024 k-points) and 37 s (2,340 k-points) on 16 vCPUs (AMD EPYC).", "Our DFT code, r²SCAN single point (10 atoms, 560 k-points): 50 s on 4 vCPUs (AMD EPYC).", "Together these used 20 vCPU-minutes."]}}